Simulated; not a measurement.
{"material": "amorphous Si₀.₆Ta₀.₄O₁.₈₉N₀.₂₁ on 4H-SiC", "family": "amorphous insulators on GaN and silicon carbide", "design": {"channel": "4H-SiC", "host": "Si", "guest": "Ta", "share": 0.4, "nitrogen": 0.1}, "what": "one cell of amorphous Si₀.₆Ta₀.₄O₁.₈₉N₀.₂₁", "formula": "Ta14N8O65Si21", "method": "Quenched from the melt with the learned potential PET-MAD, which also gave the vibrations, and relaxed with its cell in r²SCAN (our DFT code). The gap with vibrations is from one snapshot, so its difference from the gap at rest is noisy. A gap is at Γ. It passes over one filled level for every 20 anions, and up to as many empty ones that are spread over fewer than ten atoms. The optical permittivity is from r²SCAN in VASP.", "check_against_measurements": {"summary": "Barriers for holes were compared with 18 photoemission values from three groups, mostly of simple oxides on GaN. A change of insulator within one group's values was 0.63 eV off, against 1.03 eV for predicting no change, but among the metal oxides alone it was hardly better than predicting no change. Barriers for electrons failed the same check (1.6 eV off, no better than no change), and oxynitrides, the interface's own dipole and the other properties are unchecked.", "properties": {"barrier for holes": {"bar": "missed, with an error in a change of 0.63 eV, where 0.5 was allowed and predicting no change gives 1.03", "least_change_taken_as_resolved": "0.65 eV"}}, "failed": {"barrier for electrons": "an error in a change of 1.63 eV, against a bar of 0.50 and 1.60 for predicting no change"}}, "known_limit": "Against 12 measured cases on GaN and SiC, ten of this method's conduction edges were within about 0.8 eV, as often high as low. MgO's was about 3 eV too low, and that of an oxide of Al and Ti 1.5 eV too high. So a change in the barrier for electrons between insulators was no better than predicting none.", "caveats": ["By our own rule, a cell is partly crystallised if its cations' strongest Bragg peak is over half a perfect crystal's. Glassy ones have 0.15 to 0.4 of it, and some lie between.", "The hybrid's gaps of these glasses can miss those of real films by about 2 eV either way. Silica's is 9.9 eV against a measured 8.9 (Afanas'ev and Stesmans, 2000), and MgO's barriers on GaN are 2.3 eV for holes and 0.1 for electrons, against a measured 1.2 and 2.8 (Supardan and colleagues, 2019)."], "quench_ps": 13.8, "partly_crystallised": false, "density_g_cm3": 4.346, "optical_permittivity_zz": 3.029, "gap_ev": {"r2scan": 3.462, "hse06": 4.41, "dielectric_dependent_pbe0": 5.863, "dielectric_dependent_pbe0_with_vibrations": 6.048}, "cations": {"Si": {"anions_around": 4.0, "median_bond_angstrom": 1.626}, "Ta": {"anions_around": 5.286, "median_bond_angstrom": 1.93}}, "largest_force_left_ev_angstrom": 0.054, "structure_from_learned_potential": {"lattice_angstrom": [[11.786, 0.0, 0.0], [0.0, 11.786, 0.0], [0.0, 0.0, 11.786]], "sites_fractional": [["O", 0.2384, 0.8111, 0.2549], ["Si", 0.0668, 0.664, 0.4501], ["O", 0.4603, 0.4006, 0.8645], ["O", 0.8106, 0.3249, 0.715], ["Si", 0.5636, 0.1409, 0.7219], ["Si", 0.5272, 0.4864, 0.7766], ["O", 0.2327, 0.6956, 0.7968], ["O", 0.4373, 0.0142, 0.5389], ["Si", 0.4288, 0.6618, 0.6198], ["O", 0.7355, 0.731, 0.263], ["O", 0.22, 0.5202, 0.1583], ["O", 0.4299, 0.1693, 0.6945], ["Si", 0.0002, 0.1414, 0.5222], ["O", 0.9363, 0.6177, 0.465], ["O", 0.271, 0.9944, 0.6798], ["O", 0.6543, 0.947, 0.2111], ["Si", 0.3677, 0.7697, 0.2547], ["Si", 0.6819, 0.4105, 0.3761], ["N", 0.5765, 0.0111, 0.7704], ["N", 0.3908, 0.618, 0.9873], ["O", 0.5496, 0.1678, 0.1828], ["O", 0.2336, 0.3339, 0.008], ["O", 0.8941, 0.5122, 0.6705], ["O", 0.1129, 0.8445, 0.6875], ["O", 0.2328, 0.2459, 0.2101], ["Si", 0.1868, 0.109, 0.8875], ["Ta", 0.7489, 0.8839, 0.3314], ["O", 0.7363, 0.842, 0.4902], ["N", 0.0904, 0.6447, 0.5973], ["O", 0.2578, 0.1714, 0.5605], ["N", 0.8861, 0.9417, 0.3037], ["O", 0.2537, 0.9161, 0.4482], ["O", 0.2549, 0.4994, 0.8881], ["Ta", 0.7226, 0.1723, 0.4741], ["Ta", 0.94, 0.3756, 0.792], ["Ta", 0.9127, 0.2312, 0.0606], ["O", 0.6992, 0.8118, 0.772], ["O", 0.7517, 0.5879, 0.0769], ["O", 0.7662, 0.1589, 0.0863], ["O", 0.0397, 0.3144, 0.1192], ["Ta", 0.1908, 0.2895, 0.6561], ["O", 0.004, 0.1294, 0.3871], ["Si", 0.3273, 0.6115, 0.8529], ["O", 0.0546, 0.0396, 0.5973], ["O", 0.3576, 0.6353, 0.2838], ["O", 0.8632, 0.1543, 0.5448], ["O", 0.9429, 0.2527, 0.8996], ["O", 0.3071, 0.3831, 0.6013], ["Ta", 0.7448, 0.4683, 0.9743], ["Si", 0.1857, 0.7295, 0.6695], ["O", 0.4489, 0.2107, 0.9725], ["O", 0.7428, 0.4069, 0.5016], ["Ta", 0.4002, 0.8606, 0.5075], ["Si", 0.9423, 0.627, 0.6066], ["O", 0.865, 0.7306, 0.6483], ["O", 0.6943, 0.0401, 0.4066], ["Ta", 0.4046, 0.4116, 0.4698], ["Ta", 0.3153, 0.469, 0.0404], ["O", 0.7224, 0.9723, 0.9795], ["Si", 0.6888, 0.6193, 0.1994], ["O", 0.4438, 0.8247, 0.3571], ["O", 0.355, 0.0957, 0.1342], ["Ta", 0.6449, 0.06, 0.1059], ["Ta", 0.3992, 0.2361, 0.2184], ["O", 0.1024, 0.0254, 0.8189], ["N", 0.5254, 0.7676, 0.588], ["O", 0.2957, 0.4456, 0.3623], ["Ta", 0.7002, 0.7604, 0.6204], ["Si", 0.5369, 0.2968, 0.9159], ["O", 0.0878, 0.3919, 0.738], ["O", 0.6251, 0.3591, 0.0011], ["Si", 0.1661, 0.8783, 0.3499], ["O", 0.1385, 0.5928, 0.3578], ["O", 0.0736, 0.7945, 0.4088], ["O", 0.5489, 0.4233, 0.4016], ["Si", 0.4853, 0.7073, 0.0515], ["Si", 0.1333, 0.9774, 0.6924], ["O", 0.1311, 0.148, 0.008], ["Si", 0.2487, 0.5527, 0.2895], ["Si", 0.3503, 0.0885, 0.6169], ["Si", 0.4021, 0.0845, 0.0075], ["O", 0.8303, 0.3656, 0.0715], ["O", 0.2126, 0.2107, 0.7939], ["O", 0.5159, 0.0061, 0.0066], ["O", 0.1098, 0.9786, 0.2779], ["Si", 0.1612, 0.2561, 0.0942], ["O", 0.6924, 0.603, 0.5969], ["N", 0.6662, 0.5056, 0.8223], ["Ta", 0.7232, 0.4565, 0.658], ["O", 0.7085, 0.507, 0.2814], ["N", 0.4346, 0.5963, 0.7517], ["O", 0.6286, 0.1766, 0.601], ["O", 0.4203, 0.7981, 0.133], ["Si", 0.9873, 0.0404, 0.2803], ["O", 0.9634, 0.1134, 0.167], ["O", 0.4257, 0.56, 0.5243], ["O", 0.0572, 0.2589, 0.5674], ["O", 0.4153, 0.3787, 0.1395], ["O", 0.5618, 0.6368, 0.1464], ["O", 0.3064, 0.0467, 0.9179], ["O", 0.5581, 0.4202, 0.6552], ["Ta", 0.6221, 0.9064, 0.8775], ["O", 0.8898, 0.4822, 0.8963], ["O", 0.549, 0.7785, 0.954], ["O", 0.4103, 0.258, 0.374], ["O", 0.6064, 0.2345, 0.816], ["O", 0.7092, 0.2761, 0.3469], ["N", 0.3086, 0.7425, 0.5924]]}, "structure_after_r2scan": {"lattice_angstrom": [[11.98, -0.052, -0.358], [-0.052, 12.518, 0.095], [-0.358, 0.095, 10.904]], "sites_fractional": [["O", 0.2505, 0.8637, 0.2256], ["Si", 0.0591, 0.683, 0.4301], ["O", 0.4585, 0.3791, 0.8504], ["O", 0.7925, 0.3302, 0.622], ["Si", 0.5808, 0.134, 0.7409], ["Si", 0.5141, 0.4629, 0.7529], ["O", 0.238, 0.6826, 0.7974], ["O", 0.448, 0.0164, 0.5356], ["Si", 0.4363, 0.6659, 0.6162], ["O", 0.7592, 0.7082, 0.2308], ["O", 0.2081, 0.5428, 0.1459], ["O", 0.452, 0.1637, 0.7002], ["Si", 0.0097, 0.1345, 0.5111], ["O", 0.9231, 0.6729, 0.4471], ["O", 0.2924, 0.9998, 0.6817], ["O", 0.6423, 0.9239, 0.2651], ["Si", 0.3541, 0.7838, 0.2519], ["Si", 0.6689, 0.4374, 0.3725], ["N", 0.5859, 0.0138, 0.8044], ["N", 0.3879, 0.6042, 0.9889], ["O", 0.547, 0.1706, 0.225], ["O", 0.1809, 0.36, 0.0228], ["O", 0.903, 0.5532, 0.6582], ["O", 0.142, 0.8535, 0.6954], ["O", 0.2351, 0.2525, 0.222], ["Si", 0.2092, 0.1161, 0.888], ["Ta", 0.7591, 0.8359, 0.3287], ["O", 0.7257, 0.8375, 0.496], ["N", 0.0869, 0.675, 0.5884], ["O", 0.2785, 0.1714, 0.5535], ["N", 0.8816, 0.9153, 0.304], ["O", 0.2576, 0.9154, 0.4561], ["O", 0.2607, 0.4845, 0.8652], ["Ta", 0.7465, 0.1948, 0.4936], ["Ta", 0.9073, 0.2829, 0.7457], ["Ta", 0.8935, 0.1937, 0.0608], ["O", 0.7148, 0.836, 0.813], ["O", 0.7616, 0.5653, 0.042], ["O", 0.7563, 0.1663, 0.1341], ["O", 0.0204, 0.2606, 0.1413], ["Ta", 0.199, 0.278, 0.6338], ["O", 0.952, 0.1123, 0.3772], ["Si", 0.3316, 0.5951, 0.8424], ["O", 0.0767, 0.0363, 0.5792], ["O", 0.3059, 0.6723, 0.3017], ["O", 0.8973, 0.1656, 0.59], ["O", 0.8974, 0.1877, 0.8826], ["O", 0.2861, 0.3893, 0.5874], ["Ta", 0.7441, 0.435, 0.9596], ["Si", 0.1967, 0.7383, 0.6665], ["O", 0.4578, 0.207, 0.9922], ["O", 0.7152, 0.4966, 0.4956], ["Ta", 0.4078, 0.8674, 0.52], ["Si", 0.9428, 0.6688, 0.6017], ["O", 0.8695, 0.7577, 0.6618], ["O", 0.717, 0.0993, 0.3735], ["Ta", 0.4138, 0.4314, 0.4697], ["Ta", 0.2951, 0.4674, 0.0393], ["O", 0.7198, 0.9756, 0.047], ["Si", 0.7034, 0.604, 0.1671], ["O", 0.4399, 0.8288, 0.3623], ["O", 0.3557, 0.106, 0.1621], ["Ta", 0.65, 0.0626, 0.1865], ["Ta", 0.3978, 0.2457, 0.2317], ["O", 0.1237, 0.0354, 0.814], ["N", 0.5297, 0.7737, 0.608], ["O", 0.2905, 0.4697, 0.3573], ["Ta", 0.7014, 0.7759, 0.6554], ["Si", 0.5363, 0.2911, 0.9249], ["O", 0.0505, 0.3163, 0.7192], ["O", 0.6197, 0.3612, 0.0179], ["Si", 0.1746, 0.8928, 0.338], ["O", 0.1083, 0.5881, 0.3511], ["O", 0.0925, 0.7939, 0.3675], ["O", 0.5353, 0.4406, 0.3617], ["Si", 0.4814, 0.6977, 0.0434], ["Si", 0.1574, 0.9793, 0.6883], ["O", 0.1506, 0.1575, 0.0069], ["Si", 0.2263, 0.5686, 0.291], ["Si", 0.3692, 0.0898, 0.6155], ["Si", 0.4147, 0.0871, 0.0362], ["O", 0.8416, 0.3403, 0.0444], ["O", 0.2374, 0.2136, 0.7919], ["O", 0.5231, 0.0112, 0.0593], ["O", 0.0999, 0.9932, 0.2957], ["Si", 0.1486, 0.2563, 0.1032], ["O", 0.695, 0.6296, 0.6676], ["N", 0.6549, 0.4668, 0.8003], ["Ta", 0.7602, 0.4876, 0.6637], ["O", 0.7161, 0.4985, 0.2553], ["N", 0.4374, 0.5807, 0.7438], ["O", 0.6542, 0.1526, 0.6171], ["O", 0.4211, 0.7772, 0.1329], ["Si", 0.9678, 0.0164, 0.2759], ["O", 0.9456, 0.0638, 0.1373], ["O", 0.4366, 0.5808, 0.5042], ["O", 0.0833, 0.2425, 0.5097], ["O", 0.3984, 0.3752, 0.1309], ["O", 0.5756, 0.6306, 0.1264], ["O", 0.3225, 0.051, 0.931], ["O", 0.5107, 0.4067, 0.6189], ["Ta", 0.626, 0.9144, 0.9237], ["O", 0.8562, 0.4083, 0.8236], ["O", 0.5362, 0.7838, 0.9502], ["O", 0.4092, 0.28, 0.3956], ["O", 0.62, 0.2294, 0.8371], ["O", 0.7111, 0.3134, 0.3894], ["N", 0.3186, 0.746, 0.5936]]}, "run_times": ["r²SCAN and HSE06 on the channel's crystal in our DFT code (8 atoms): 8 s on 16 vCPUs (Intel Xeon).", "melt, quench and vibrations of the glass with PET-MAD, 6 runs (108 atoms): 1,920 to 2,164 s each on 4 vCPUs (AMD EPYC).", "r²SCAN relaxation of the glass in our DFT code, 6 runs (108 atoms): 183 to 544 s each on 16 vCPUs (AMD EPYC, Intel Xeon).", "levels of the glass in our DFT code, once with HSE06 and twice with dielectric-dependent PBE0, 6 runs (108 atoms): 189 to 518 s each on 16 vCPUs (AMD EPYC, Intel Xeon).", "melt and quench of the insulator on the channel with PET-MAD, 10 runs (288 atoms): 819 to 2,105 s each on 16 vCPUs (AMD EPYC, Intel Xeon).", "r²SCAN relaxation of the stack in our DFT code, 10 runs (384 atoms): 202 to 443 s each on 16 vCPUs (AMD EPYC, Intel Xeon)."]}